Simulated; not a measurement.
{"molecule": "Ir(CO)(N2)", "what": "The cross section and rate for the ionisation of carbonyl(dinitrogen)iridium by electrons, with its polarisability, in the gas", "formula": "CIrN2O", "ligands": {"CO": "carbonyl", "N2": "dinitrogen"}, "about": "Each species is calculated as one molecule in vacuum, in its lowest form found. Molecules are chosen to fill series, and some have never been made.", "series": ["The ions of M(CO)(N2), in the gas", "The ions of Ir(CO)L (L neutral), in the gas"], "method": {"structure": "The lowest form found of the neutral, a doublet, from starts that the learned potential OrbMol-v2 proposed. It was relaxed in ωB97X-D3(BJ), in PySCF.", "cross_section": "The binary-encounter-Bethe (BEB) model of Kim and Rudd (Phys. Rev. A 50, 3954), a formula with no fitted constant, on the binding and kinetic energies of Hartree–Fock orbitals from PySCF 2.15.1. Those are in def2-TZVP. The level with the largest share (100%) of the orbital that ωB97X-D3(BJ)'s ion lacks is moved to ωB97M-V's vertical ionisation energy, as is any that lies above that, and the others keep Hartree–Fock's energies, which are often too deep. The rates depend strongly on those levels, so they're rougher than the peak. It's the total over all the ions that a collision gives, but leaves out excitation followed by autoionisation. Orbitals of like energies are listed together. Atoms beyond Ne have that basis uncontracted, and SBKJC core potentials, after Huo and Kim (Chem. Phys. Lett. 319, 576). Ionisation from those cores is left out.", "on_G₀W₀'s_levels": "The same sum, on ωB97X-D3(BJ)'s orbitals in that basis, with their binding energies from PySCF's G₀W₀ (density-fitted, by analytic continuation), and with no level moved. Each estimates a band of the photoelectron spectrum, without spin–orbit coupling, though beyond about 20 eV a real band often breaks up into satellites. Levels that DFT puts deeper than 40 eV only keep DFT's energies, and are marked so. A level's make-up is Löwdin's, in the free atoms' orbitals. Each spin has levels of its own, which only roughly stand for the ion's multiplets.", "dipole_and_polarisability": "ωB97M-V without its VV10 term, in PySCF, with all electrons in x2c-TZVPPall and diffuse functions. The polarisability is the electronic part alone, from the dipole in small static fields."}, "checks_against_measurements": ["On 1 measured peak cross section of a transition metal's compound, BEB on Hartree–Fock's levels is off by 0.30 Å² (2.0%), but that is too few to judge. BEB on G₀W₀'s levels is off by 9.7%.", "The rates, and the cross sections away from the peak, aren't checked.", "On 23 measured first photoelectron bands of transition metals' compounds (mostly closed shells), G₀W₀ is off by a mean of 0.25 eV (2.6%) and at most 0.7 eV, which passes the limit of 5% that was set beforehand. Their deeper levels aren't checked.", "On 16 measured polarisabilities (of hydrides, halides, three metallocenes and OsO4), ωB97M-V is off by a mean of 0.31 Å³ (3.6%), which passes the limit of 6% that was set beforehand, as do its trends. It had no case like this one, so this counts as unchecked."], "vertical_ionisation_energy_eV": {"ωB97M-V": 8.22, "PBE0-D3(BJ)": 8.34, "r²SCAN-D4": 8.49, "B2GP-PLYP-D3(BJ)": 8.5, "CCSD(T)": 8.4}, "Hartree–Fock_orbitals_[binding_eV,kinetic_eV,electrons]": [[7.7, 31.5, 1, "moved to the ionisation energy"], [9.0, 35.6, 1], [10.0, 55.0, 3], [10.7, 58.1, 1], [10.9, 56.3, 2], [11.6, 59.1, 1], [17.2, 52.2, 4], [17.5, 54.6, 2], [18.4, 44.4, 4], [19.6, 57.3, 2], [21.7, 68.4, 2], [24.3, 58.3, 2], [40.7, 77.6, 2], [41.6, 69.8, 2], [63.8, 60.3, 2], [66.4, 59.6, 4], [112.9, 45.6, 2], [309.5, 436.2, 2], [428.3, 602.1, 4], [561.7, 794.4, 2]], "BEB_cross_section_Å²": {"10 eV": 0.274, "12 eV": 1.07, "15 eV": 2.38, "20 eV": 4.33, "30 eV": 7.67, "50 eV": 10.5, "70 eV": 11.3, "100 eV": 11.3, "200 eV": 9.37, "500 eV": 5.73, "1000 eV": 3.54}, "its_peak": {"eV": 82, "Å²": 11.4}, "BEB_rate_coefficient_for_Maxwellian_electrons_m³_per_s": {"kT = 2 eV": {"value": 5e-16, "with_the_methods'_highest_and_lowest_ionisation_energies": [4.7e-16, 5e-16]}, "kT = 3 eV": {"value": 3.3e-15, "with_the_methods'_highest_and_lowest_ionisation_energies": [3.1e-15, 3.3e-15]}, "kT = 5 eV": {"value": 1.8e-14, "with_the_methods'_highest_and_lowest_ionisation_energies": [1.7e-14, 1.8e-14]}, "kT = 10 eV": {"value": 8.2e-14, "with_the_methods'_highest_and_lowest_ionisation_energies": [8e-14, 8.2e-14]}}, "on_G₀W₀'s_levels": {"G₀W₀_levels_[binding_eV,kinetic_eV,electrons,make-up]": [[8.0, 34.3, 1, "49% Ir 6s, 47% Ir 5d"], [8.5, 56.5, 1, "100% Ir 5d"], [8.8, 35.7, 1, "48% Ir 5d, 48% Ir 6s"], [8.9, 57.1, 1, "100% Ir 5d"], [9.2, 55.1, 2, "79% Ir 5d"], [9.6, 56.8, 3, "87% Ir 5d"], [15.4, 56.5, 2, "20% C 2s"], [15.7, 52.7, 4, "64% O 2p, 30% C 2p"], [17.0, 59.0, 2, "43% N 2p, 26% N 2s"], [17.4, 46.4, 4, "94% N 2p"], [18.9, 67.9, 2, "40% O 2p, 22% C 2s"], [21.1, 57.9, 2, "39% N 2p, 38% N 2s"], [34.7, 78.7, 2, "57% O 2s"], [35.6, 71.0, 2, "68% N 2s, 28% N 2p"], [58.5, 60.6, 3, "99% Ir 5p", "DFT's"], [59.4, 60.4, 3, "99% Ir 5p", "DFT's"], [102.1, 46.7, 2, "98% Ir 5s", "DFT's"], [283.0, 435.4, 2, "99% C 1s", "DFT's"], [396.3, 601.2, 4, "100% N 1s", "DFT's"], [525.1, 793.7, 2, "100% O 1s", "DFT's"]], "BEB_cross_section_Å²": {"8 eV": 0.00505, "10 eV": 0.648, "12 eV": 1.82, "15 eV": 3.35, "20 eV": 5.87, "30 eV": 9.65, "50 eV": 12.7, "70 eV": 13.5, "100 eV": 13.3, "200 eV": 10.8, "500 eV": 6.56, "1000 eV": 4.02}, "its_peak": {"eV": 78, "Å²": 13.5}, "BEB_rate_coefficient_for_Maxwellian_electrons_m³_per_s": {"kT = 2 eV": 8.4e-16, "kT = 3 eV": 5e-15, "kT = 5 eV": 2.5e-14, "kT = 10 eV": 1.1e-13}, "agreement": "Its first level, at 7.95 eV, is 4% below ωB97M-V's vertical ionisation energy without its spin–orbit shift. Its peak is 18% above that on Hartree–Fock's levels, and its rate at kT = 3 eV is 52% above theirs."}, "in_ωB97M-V": {"dipole_moment_D": 2.19, "mean_polarisability_Å³": 11.4}, "atoms_in_ωB97X-D3(BJ)_Å": "Ir 0.000 0.000 0.000; C -1.044 -1.477 -0.400; O -1.687 -2.387 -0.647; N 1.138 1.610 0.431; N 1.755 2.483 0.665", "run_times": ["ωB97X-D3(BJ) relaxations of a neutral species, with its vibrations, and its single points in four functionals and with spin–orbit coupling, and its ions at that structure, its Hartree–Fock orbitals and its dipole in small fields, in PySCF (5 atoms): 664 s on 4 vCPUs (Intel Xeon).", "ωB97X-D3(BJ) single points of a neutral and its cation, with the neutral's Hartree–Fock orbitals and G0W0 levels, in PySCF (5 atoms): 63 s on 4 vCPUs (Intel Xeon)."]}